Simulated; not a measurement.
{"formula": "Cu2SiTe3", "space_group": "Fdd2", "property": "band gap", "method": {"name": "HSE06, without phonons or spin–orbit coupling, but for the values that name the coupling", "program": "dft", "known_error": "In our tests on 80 compounds of Cu or Ag, HSE06 missed the measured gap by 0.35 eV on average, and was usually too narrow."}, "notes": ["The change that spin–orbit coupling makes to the gap is from HSE06 made self-consistent with it.", "Coordinates of k are in the reciprocal axes of the conventional cell.", "The remaining notes are on the crystal's structure and ground state.", "The ground state's band edges weren't searched for again with spin–orbit coupling, so its gap with that may be too wide. The ground state's two gaps alone don't show whether spin–orbit coupling has inverted the bands."], "values": {"band_gap_eV": 0.83, "gap_type": "indirect, but nearly direct", "valence_top_at": "Γ", "conduction_bottom_at": "zone-boundary point k = (0, 1, 1)", "least_direct_gap_eV": 0.84, "least_direct_gap_at": "Γ", "band_gap_with_spin_orbit_eV": 0.64, "gap_type_with_spin_orbit": "indirect", "least_direct_gap_with_spin_orbit_eV": 0.67}, "structure": {"cell": {"a": 8.358, "b": 25.071, "c": 11.73}, "sites": [["Cu", "8a", 0, 0, 0], ["Cu", "8a", 0, 0, 0.4952], ["Cu", "16b", 0.0088, 0.1691, 0.4935], ["Si", "16b", 0.014, 0.3336, 0.4951], ["Te", "16b", 0.0009, 0.4158, 0.876], ["Te", "16b", 0.0014, 0.0817, 0.8664], ["Te", "16b", 0.003, 0.2477, 0.8701]], "relaxed_in": "r²SCAN+rVV10", "starting_structure": "a calculated one from the Alexandria database"}, "ground_state": {"method": "r²SCAN+rVV10", "program": "dft", "energy_above_hull_meV_per_atom": 24, "band_gap_eV": 0.33, "band_gap_with_spin_orbit_eV": 0.21, "magnetic_order": "none"}, "run_times": {"this_property": ["HSE06 single point with band energies (24 atoms, 32 k-points, bands at 3 k-points): 85 s on 32 vCPUs (AMD EPYC).", "HSE06 single point with band energies, 2 runs (24 atoms, bands at 5 k-points): 69 s (9 k-points) and 87 s (15 k-points) on 16 vCPUs (AMD EPYC).", "HSE06 single point (24 atoms, 32 k-points): 44 s on 32 vCPUs (AMD EPYC).", "HSE06 single point, 2 runs (24 atoms): 38 s (9 k-points) and 48 s (15 k-points) on 16 vCPUs (AMD EPYC).", "HSE06+SOC single point with band energies, 2 runs (24 atoms, 15 k-points): 3.8 min (bands at 1 k-point) and 8.2 min (bands at 4 k-points) on 32 vCPUs (AMD EPYC).", "Together these used 8.6 vCPU-hours."]}}